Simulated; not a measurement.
{"formula": "FeSi", "space_group": "Pm-3m", "property": "vacancy", "of": {"defect": "Fe vacancy", "charge": 0}, "method": {"name": "r²SCAN supercell, relaxed in a fixed cell", "program": "dft", "known_error": "In 25 pure metals the vacancy's energy was 0.3 eV from the measured one on average and up to 1.1 eV off; no alloy or metallic compound was checked, and of magnetic compounds only two oxides, whose O vacancies were 0.3 and 0.9 eV too high."}, "notes": ["It is in a supercell of 64 atoms that repeats every 9.4 Å.", "In the compound the chemical potential of Fe is at most its element's, and wherever it is lower, the vacancy costs less by as much.", "The remaining notes are on the crystal's structure and ground state.", "r²SCAN puts the magnetic metals Cr, Fe and Co too low in energy beside many of their compounds, so one that has been made can seem unstable, most of all where that element is among its competing phases."], "caution": "Some of these results are doubtful; see the notes after them.", "structure": {"cell": {"a": 2.727}, "sites": [["Fe", "1a", 0, 0, 0], ["Si", "1b", 0.5, 0.5, 0.5]], "relaxed_in": "r²SCAN", "starting_structure": "a calculated one from the Materials Cloud three-dimensional crystals database, as copied in the data set Massive Atomic Diversity"}, "values": {"formation_energy_with_its_atom_put_in_its_element_eV": 0.53, "the_same_with_no_atom_moved_eV": 1.08, "element_as": "ferromagnetic bcc Fe (space group Im-3m)", "change_of_net_moment_muB": 0.0}, "ground_state": {"method": "r²SCAN", "program": "dft", "energy_above_hull_meV_per_atom": 7, "magnetic_order": "none"}, "notes_on_the_results": {"notes": ["Relaxing moves the nearest atoms: 8 Si by 0.10 Å inwards on average; 6 Fe by 0.02 Å outwards on average.", "The defect shifts the Fermi level of so small a cell, so the energy can lie 0.5 eV above a lone defect's.", "A learned potential (PET-OMat) gave DFT its first guess, and found no other low minimum by pushing the atoms around this vacancy.", "The remaining notes are on the crystal's structure and ground state.", "The crystal lies 7 meV per atom above another structure of this formula, one from the Materials Project in space group P2_13."]}, "run_times": {"this_property": ["The learned potential PET-OMat, relaxations of a supercell with a vacancy (63 atoms, 1 defect position): 26 s on 16 vCPUs (AMD EPYC).", "r²SCAN relaxation in a fixed cell, 2 runs (3×3×3 k-mesh): 18 s (63 atoms, 5 steps) and 19 s (64 atoms, 4 steps) on 16 vCPUs (AMD EPYC).", "r²SCAN single point, 3 runs (63 atoms): from 20 s (3×3×3 k-mesh, spin-polarised) to 33 s (6×6×6 k-mesh) on 16 vCPUs (AMD EPYC), summing to 75 s.", "r²SCAN single point, 3 runs: from 3 s (2 atoms, 864 k-points) to 25 s (63 atoms, 3×3×3 k-mesh) on 4 vCPUs, summing to 32 s.", "Together these used 39 vCPU-minutes.", "Its runs, timed or not, include those on the perfect crystal, but not any shared ones behind its element's energy."]}}